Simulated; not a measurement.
{"formula": "Y2AlS", "space_group": "Cmcm", "property": "orbital make-up of the electronic states", "method": {"name": "r²SCAN, with Löwdin's projections of the states", "program": "our DFT code", "known_error": "In our tests on 61 crystals, our DFT code and VASP agreed within 0.05 eV on a centre and 1 point on a share nine times in ten, but another choice of orbitals often changes a share by 10 to 60% of itself, and typically moves a centre by 0.1 eV, or by 0.3 for an early metal's d and 0.7 for a metal's p."}, "notes": ["Our DFT code projects the states on free atoms' orbitals, made orthogonal by Löwdin's method, and our own script averages over energy, so counts and shares are approximate.", "A shell's centre is the mean energy of the middle 80% of its filled states, over all its element's atoms, and its marks are the means around their 10% and 90% points. Its count includes its share of the bonds, so a formally empty shell has one too.", "Energies are from the Fermi level, and states are counted down to −17 eV. A shell may have gaps between its marks, so its centre is a mean and needn't be a level. Weight in a distant band can pull a mark far out, and the centre too.", "Densities of states are of both spins, and are converged to about 5%, except beside narrow peaks and in dips. Those at the Fermi level are averaged over about 0.1 eV, so beside a steep edge they take in its tail.", "The rest of the states lies in shells that aren't named, such as most elements' outer s, or in no orbital, as between the atoms. Most metals' empty p shells aren't projected on, so their neighbours' counts and shares take in part of that weight.", "The d shell of Y is wide enough to take in part of the neighbours' states, so its weight in the filled states and at the Fermi level can be too high."], "structure": {"cell": {"a": 4.033, "b": 22.274, "c": 4.114}, "sites": [["Y", "4c", 0, 0.0723, 0.25], ["Y", "4c", 0, 0.3161, 0.25], ["Al", "4c", 0, 0.4623, 0.25], ["S", "4c", 0, 0.194, 0.25]], "relaxed_in": "r²SCAN", "starting_structure": "a calculated one from the Alexandria database"}, "values": {"filled_shells": {"Y 4d": {"electrons_per_atom": 2.1, "centre_eV": -2.54, "lower_mark_eV": -7.6, "upper_mark_eV": -0.3}, "Al 3p": {"electrons_per_atom": 2.4, "centre_eV": -1.96, "lower_mark_eV": -5.1, "upper_mark_eV": -0.6}, "S 3p": {"electrons_per_atom": 4.7, "centre_eV": -5.13, "lower_mark_eV": -6.1, "upper_mark_eV": -4.3}}, "states_at_the_fermi_level_per_eV_per_atom": 0.51, "mean_states_per_eV_per_atom_in_ranges_from_the_fermi_level": {"−1.5 to 0 eV": 0.55, "−0.3 to 0 eV": 0.45, "0 to 0.3 eV": 0.48, "0 to 1.5 eV": 0.55}, "shares_at_the_fermi_level_percent": {"Y 4d": 70, "Al 3p": 23, "S 3p": 2, "the rest": 5}, "states_at_the_fermi_level_per_eV_per_atom_of_its_element": {"Y 4d": 0.7, "Al 3p": 0.46, "S 3p": 0.047}}, "ground_state": {"method": "r²SCAN", "program": "our DFT code", "energy_above_hull_meV_per_atom": 2, "magnetic_order": "none"}, "notes_on_the_results": {"notes": ["Within 1.5 eV of the Fermi level the density of states, per eV and atom and averaged over about 0.1 eV, is highest (0.73) at +0.70 eV. Within 1.5 eV of the Fermi level it is lowest (0.39) at +1.20 eV."]}, "run_times": {"this_property": ["Our DFT code, r²SCAN single point with density of states (8 atoms, 9×9×9 k-mesh, 4,624-point k-mesh for the density of states): 35 s on 16 vCPUs (AMD EPYC)."]}}